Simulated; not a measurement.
{"formula": "Ti3Co2Ir", "space_group": "P-3m1", "property": "magnetic ground state among collinear orders", "method": {"name": "r²SCAN", "program": "dft", "known_error": "On metals of V to Ni other than oxides and halides in our tests, it told rightly whether a magnet has a net moment or is an antiferromagnet in 82 of 96, made strong magnets' net moments 14% too large on average, and gave moments to 13 of 22 that have no magnetic order. Its competing phases and elements may have used any of our builds. Put on one zero, their energies agreed within 0.13 meV per atom in nine of ten, but about one magnetic run in fifty ended in another state."}, "notes": ["The moments are spins alone, and a site's is that within a sphere whose radius is about 0.4 of its atom's shortest bond.", "A label such as Ti1 counts that element's sites, in the structure's order.", "The values with spin–orbit coupling rest on a further run, with no atom moved and the spins started along c. All the others leave it out.", "The polarisation is averaged over about 0.1 eV.", "Moments that are too large can reverse the polarisation's sign, as they do in iron.", "In our tests r²SCAN made most magnetic metals' net moments too large, a few by over half. A weak moment can be several times too large, and even a large one may not be real."], "caution": "Some of these results are doubtful; see the notes after them.", "values": {"magnetic_order": "ferromagnetic", "kind_of_order_is_decided_in_this_method": true, "net_moment_μB_per_formula_unit": 2.66, "magnetisation_T": 0.37, "site_moments_μB": {"Ti1": -0.04, "Ti2": -0.14, "Co1": 1.53, "Co2": 1.6, "Co3": 1.53, "Ir": 0.14}, "spin_polarisation_at_fermi_level_percent": 69, "with_spin_orbit": {"sizes_of_spin_moments_μB": {"Co": 1.55}, "net_spin_moment_μB_per_formula_unit": 2.69}, "without_it_on_the_same_k_points": {"sizes_of_spin_moments_μB": {"Co": 1.55}, "net_spin_moment_μB_per_formula_unit": 2.69}, "list_of_orders": [{"order": "parallel spins", "energy_meV_per_magnetic_atom": 0}, {"order": "spins opposed in 1/6 of the Co1–Co3 pairs at 3.03 Å and 1/3 of the Co2–Co3 pairs at 4.30 Å", "energy_meV_per_magnetic_atom": 31}, {"order": "spins opposed in none of the Co1–Co3 pairs at 3.03 Å and all of the Co2–Co3 pairs at 4.30 Å", "energy_meV_per_magnetic_atom": 35}, {"order": "spins opposed in all of the Co1–Co3 pairs at 3.03 Å and none of the Co2–Co3 pairs at 4.30 Å", "energy_meV_per_magnetic_atom": 66}]}, "structure": {"cell": {"a": 4.288, "c": 10.516}, "sites": [["Ti", "2c", 0, 0, 0.2437], ["Ti", "2d", "1/3", "2/3", 0.0781], ["Ti", "2d", "1/3", "2/3", 0.5845], ["Co", "1a", 0, 0, 0], ["Co", "1b", 0, 0, 0.5], ["Co", "2d", "1/3", "2/3", 0.8342], ["Ir", "2d", "1/3", "2/3", 0.3329]], "relaxed_in": "r²SCAN", "starting_structure": "a calculated one from the Alexandria database"}, "ground_state": {"method": "r²SCAN", "program": "dft", "energy_above_hull_meV_per_atom": 0}, "notes_on_the_results": {"notes": ["By their coarse meshes of k-points, the list's energies can be several meV off.", "This is the lowest state found from 13 collinear starts. The list's distances and energies, per Co, are from rougher runs with fewer k-points, on the structure relaxed from parallel spins. With the two compared states relaxed and with the full k-points, the best other state of short period (spins opposed in none of the Co1–Co3 pairs at 3.03 Å and all of Co2–Co3 at 4.30 Å) lies 35 meV per Co higher. An order that turns over less often, as with two layers up and two down, or unevenly, as with one spin in four, lies closer to parallel spins, at +28 meV per Co with the full k-points, but isn't counted as the best other state. The list leaves out further states, from +48 up."]}}